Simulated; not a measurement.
{"formula": "RhGa3", "space_group": "P4_2/mnm", "property": "relaxed structure and ground state", "method": {"name": "HSEsol", "program": "dft", "in_general": "The crystal is relaxed with density functional theory in a plane-wave PAW code, using HSEsol, a hybrid of PBEsol with a quarter of exact exchange at short range, with spin. DFT starts from a learned potential's guess (PET-MAD or PET-OMat) where that lies near the starting structure, and from the starting structure too where the guess goes far. A few collinear magnetic orders are tried wherever a moment survives, and the relaxation keeps the starting symmetry unless such an order lowers it. All this is at 0 K, for perfectly ordered crystals, without zero-point energy, spin–orbit coupling, a Hubbard U or long-range dispersion forces. Here r²SCAN relaxes each crystal first and searches its magnetic orders. HSEsol then relaxes it again on a coarser k-mesh, and its energy is corrected to the usual mesh by the change that r²SCAN shows between the two. In HSE06, where we tested it, that leaves an error of about 2 meV per atom in an insulator, and up to 20 in a metal. Where both functionals give a crystal no moments and a gap of over 0.15 eV, and r²SCAN shows that the coarser mesh displaces its structure, that is corrected in the same way.", "caveats": ["HSEsol keeps HSE06's screening length, which HSE06's authors chose partly by its agreement with 13 solids' measured band gaps."]}, "notes": ["HSEsol began from r²SCAN's result, and ran on a coarser k-mesh. Its energy is corrected to the usual mesh by the change that r²SCAN shows between the two, which in a metal leaves it uncertain by 5 to 20 meV per atom."], "structure": {"cell": {"a": 6.427, "c": 6.509}, "sites": [["Rh", "4f", 0.1583, 0.1583, 0], ["Ga", "4c", 0, 0.5, 0], ["Ga", "8j", 0.3532, 0.3532, 0.2527]], "relaxed_in": "HSEsol", "starting_structure": "a calculated one from the Materials Project", "before_relaxation": {"space_group": "P4_2/mnm", "cell": {"a": 6.484, "c": 6.594}, "sites": [["Rh", "4f", 0.1601, 0.1601, 0], ["Ga", "4c", 0, 0.5, 0], ["Ga", "8j", 0.3571, 0.3571, 0.2493]]}}, "values": {"volume_Å3_per_atom": 16.8, "density_g_per_cm3": 7.71, "formation_energy_eV_per_atom": -0.585, "band_gap_eV": 0.0, "magnetic_order": "none"}, "notes_on_the_results": {"notes": ["Relaxed RhGa₃: space group P4_2/mnm, 16 atoms in the primitive cell, 16.80 Å³ per atom, 7.71 g/cm³", "Neighbours: Rh has 8 Ga (4 at 2.42 and 4 at 2.54 Å) and 1 Rh at 2.88 Å. Ga1 has 2 Rh at 2.42 Å (180° apart) and 8 Ga (4 at 2.94 and 4 at 2.96 Å). Ga2 has 3 Rh (1 at 2.42 and 2 at 2.54 Å) and 5 Ga (1 at 2.67, 2 at 2.94 and 2 at 2.96 Å).", "Formation energy: −0.585 eV per atom, from fcc Rh (space group Fm-3m) and α-Ga (space group Cmce).", "Magnetism: no moments. No lower state with moments came from a search in r²SCAN, or from a start with high spins in HSEsol.", "r²SCAN had relaxed the crystal to 17.28 Å³ per atom.", "Band gap (HSEsol): none, so it is a metal."]}, "run_times": {"this_calculation": ["r²SCAN single point, 6 runs (16 atoms): from 7 s (54 k-points) to 70 s (320 k-points) on 4 vCPUs, summing to 2.9 min.", "r²SCAN relaxation (16 atoms, 128 k-points, 7 steps): 16 s on 16 vCPUs (AMD EPYC).", "HSEsol single point (16 atoms, 54 k-points): 1.7 min on 16 vCPUs (Intel Xeon).", "HSEsol single point, 2 runs (16 atoms, 54 k-points, spin-polarised): 2.2 to 3.1 min each on 32 vCPUs.", "HSEsol relaxation (16 atoms, 54 k-points, 7 steps): 6.9 min on 16 vCPUs (AMD EPYC).", "Together these used 5.4 vCPU-hours."]}}